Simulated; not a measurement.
{"formula": "KHgCo2Cl8", "space_group": "P-1", "property": "Bader charges", "method": {"name": "r²SCAN+U+rVV10 (U = 2.3 eV on Co), with Bader's analysis of the density", "program": "our DFT code", "known_error": "In our tests on over 100 crystals, our DFT code's and VASP's mean charges of an element differed by 0.01 e in the median, and by about 0.3 e at most, in perchlorates, where our DFT code's match a calculation with all the electrons."}, "notes": ["A Bader charge is not an oxidation state: in a salt it's usually smaller, and in an alloy it also counts how the atoms share the space.", "Our own script averages the atoms' charges, and gives any maximum of the density on a bond between two like atoms of a non-metal or metalloid to those atoms.", "The values leave out spin–orbit coupling.", "The remaining notes are on the crystal's structure and ground state.", "In our tests on five chlorides and bromides, the gap in r²SCAN with a U was up to 1.5 eV too narrow.", "r²SCAN+U+rVV10 can choose the wrong magnetic order, or give one to a crystal that really has none."], "caution": "The crystal's structure or ground state is in some doubt; see the notes after the results.", "values": {"mean_charges_e": {"K": 0.9, "Hg": 0.99, "Co": 1.28, "Cl": -0.56}, "mean_basin_volumes_Å3": {"K": 23.2, "Hg": 19.4, "Co": 12.1, "Cl": 29.4}}, "structure": {"cell": {"a": 6.222, "b": 6.32, "c": 9.405, "alpha": 71.59, "beta": 73.33, "gamma": 60.81}, "sites": [["K", "1a", 0, 0, 0], ["Hg", "1h", 0.5, 0.5, 0.5], ["Co", "2i", 0.2492, 0.2398, 0.2503], ["Cl", "2i", 0.1085, 0.7941, 0.6797], ["Cl", "2i", 0.2015, 0.5729, 0.3181], ["Cl", "2i", 0.3482, 0.2999, 0.0013], ["Cl", "2i", 0.4302, 0.1139, 0.665]], "relaxed_in": "r²SCAN+U+rVV10 (U = 2.3 eV on Co)", "starting_structure": "a calculated one from the Alexandria database"}, "ground_state": {"method": "r²SCAN+U+rVV10", "program": "our DFT code", "energy_above_hull_meV_per_atom": 104, "magnetic_order": "antiferromagnetic", "kind_of_order_is_decided_in_this_method": false}, "notes_on_the_results": {"notes": ["The remaining notes are on the crystal's structure and ground state.", "The crystal's relaxation began in space group R-3 with 12 atoms in the primitive cell, and didn't keep that symmetry.", "The magnetic order is undecided, since the lowest states are too close to rank with confidence."]}, "run_times": {"this_property": ["Our DFT code, r²SCAN+U+rVV10 single point with Bader charges (24 atoms, 192 k-points, spin-polarised): 5.2 min on 16 vCPUs (Intel Xeon)."]}}